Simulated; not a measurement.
{"formula": "ScPt3", "space_group": "Pm-3m", "property": "relaxed structure and ground state", "method": {"name": "rVV10", "program": "VASP 6.6.1", "in_general": "The crystal is relaxed with density functional theory in VASP, a plane-wave PAW code, using rVV10, a nonlocal van der Waals functional, with spin. DFT starts from a learned potential's guess (PET-MAD or PET-OMat) where that lies near the starting structure, and from the starting structure too where the guess goes far. A few collinear magnetic orders are tried wherever a moment survives, and the relaxation keeps the starting symmetry unless such an order lowers it. All this is at 0 K, for perfectly ordered crystals, without zero-point energy, spin–orbit coupling or a Hubbard U. VASP gives the energies, forces and stresses, and our own optimiser moves the atoms and the cell, with the stress corrected for the finite cutoff."}, "structure": {"cell": {"a": 4.046}, "sites": [["Sc", "1a", 0, 0, 0], ["Pt", "3c", 0, 0.5, 0.5]], "relaxed_in": "rVV10", "starting_structure": "a measured one from the Crystallography Open Database", "before_relaxation": {"space_group": "Pm-3m", "cell": {"a": 3.954}, "sites": [["Sc", "1a", 0, 0, 0], ["Pt", "3c", 0, 0.5, 0.5]]}}, "values": {"volume_Å3_per_atom": 16.55, "density_g_per_cm3": 15.8, "formation_energy_eV_per_atom": -1.038, "band_gap_eV": 0.0, "magnetic_order": "none"}, "measured": ["Measured at an unlisted temperature: a = 3.954 Å (Bronger, Journal of the Less-Common Metals 12, 63, 1967; COD 1523300). The relaxed volume is 7.1% larger."], "notes_on_the_results": {"notes": ["Relaxed ScPt₃: space group Pm-3m, 4 atoms in the primitive cell, 16.55 Å³ per atom, 15.80 g/cm³", "Neighbours: Sc has 12 Pt at 2.86 Å [cuboctahedron]. Pt has 4 Sc at 2.86 Å and 8 Pt at 2.86 Å [cuboctahedron].", "Formation energy: −1.038 eV per atom, from hcp Sc (space group P6_3/mmc) and fcc Pt (space group Fm-3m).", "Magnetism: no moments. No lower state came from starting with parallel spins.", "Band gap (rVV10): none, so it is a metal. The density of states at the Fermi level, averaged over about 0.1 eV, is 0.83 per eV per atom."]}, "run_times": {"this_calculation": ["VASP, rVV10 single point, 3 runs (4 atoms, light settings): from 16 s (500 k-points) to 37 s (500 k-points, spin-polarised) on 16 vCPUs (AMD EPYC), summing to 73 s.", "The learned potential PET-OMat, finite-difference Hessian to precondition DFT's relaxation, 2 runs (4 atoms): 8 to 11 s each on 4 vCPUs (AMD EPYC).", "VASP, rVV10 relaxation, 2 runs (4 atoms, 3 steps): 49 s (500 k-points) and 2.1 min (13×13×13 k-mesh) on 16 vCPUs (AMD EPYC).", "VASP, rVV10 single point with band energies (4 atoms, 686 k-points, bands at 78 k-points): 39 s on 16 vCPUs (AMD EPYC).", "Together these used 78 vCPU-minutes."]}}